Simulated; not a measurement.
{"formula": "KBiTeO6", "space_group": "P312", "property": "relaxed structure and formation energy", "method": {"name": "r²SCAN", "program": "dft", "known_error": "On oxides and halides in our tests, it missed measured formation enthalpies by 0.07 eV per atom and volumes by 1% on average. Its competing phases and elements may have used any of our builds. Put on one zero, their energies agreed within 0.13 meV per atom in nine of ten, but about one magnetic run in fifty ended in another state."}, "notes": ["A learned potential took the relaxation's first steps, and DFT finished it. No distortion of lower symmetry was looked for, except any that an order of spins or orbitals brings, so the crystal may be unstable against one.", "The values with spin–orbit coupling rest on a further run, with no atom moved. All the others leave it out. In our tests on four compounds of Pb, formation energies lay 0.12 eV per atom below measured enthalpies on average without the coupling, and 0.03 below with it.", "The hull is built from a list of measured and predicted phases of these elements, in the same method. Most of those were relaxed by a learned potential and then loosely by DFT, which in a few left the potential's cell as it was.", "Without spin–orbit coupling, which lowers free atoms of Tl, Pb, Bi and Po, the cohesive energy is too high.", "The formation energy is relative to bcc K, rhombohedral Bi, trigonal Te and O₂ molecules.", "Our list of phases has no other structure of this formula, so none was compared.", "The gap in r²SCAN is typically 20 to 30% too narrow, by our tests."], "structure": {"cell": {"a": 5.412, "c": 5.936}, "sites": [["K", "1a", 0, 0, 0], ["Bi", "1d", "1/3", "2/3", 0.5], ["Te", "1f", "2/3", "1/3", 0.5], ["O", "6l", 0.3929, 0.0235, 0.6893]], "relaxed_in": "r²SCAN", "before_relaxation": {"source": "a calculated one from the Alexandria database", "space_group": "P312", "cell": {"a": 5.499, "c": 6.037}, "sites": [["K", "1a", 0, 0, 0], ["Bi", "1d", "1/3", "2/3", 0.5], ["Te", "1f", "2/3", "1/3", 0.5], ["O", "6l", 0.3953, 0.0249, 0.6907]]}}, "values": {"formation_energy_eV_per_atom": -1.211, "energy_above_hull_meV_per_atom": 40, "cohesive_energy_eV_per_atom": 3.71, "band_gap_eV": 2.1, "gap_is_direct": false, "least_direct_gap_eV": 2.22, "density_g_per_cm3": 5.2, "volume_Å3_per_atom": 16.73, "magnetic_order": "none", "formation_energy_with_spin_orbit_eV_per_atom": -1.153, "band_gap_with_spin_orbit_eV": 2.12, "least_direct_gap_with_spin_orbit_eV": 2.24, "dimensions_of_bonding": 3, "is_polar": false, "nearest_neighbours_Å": {"Te–O": 1.95, "Bi–O": 2.11, "K–O": 2.77}, "neighbours": {"K": "6 O at 2.77 Å [KO₆ octahedron, angles 80 to 103°]", "Bi": "6 O at 2.11 Å [BiO₆ octahedron, angles 75 to 98°]", "Te": "6 O at 1.95 Å [TeO₆ octahedron, angles 83 to 97°]", "O": "1 Te at 1.95 Å, 1 Bi at 2.11 Å (Te–O–Bi 101°) and 1 K at 2.77 Å"}, "lowest_mixture_of_other_formulas": [{"formula": "KBiTeO5", "space_group": "P2_1/c", "share_of_atoms": 0.889, "formation_energy_eV_per_atom": -1.404, "structure_is_by_analogy": true}, {"formula": "O2", "space_group": "C2/m", "share_of_atoms": 0.111, "formation_energy_eV_per_atom": -0.028, "structure_is_from": "the Materials Project"}], "energy_above_that_mixture_meV_per_atom": 40}, "notes_on_the_results": {"notes": ["Through its 6 O, Bi shares edges with 3 Te. Through its 6 O, Te shares edges with 3 Bi. That count leaves out K.", "No moments survive from a start with parallel spins.", "The band gap is indirect, from a point near k = (0.66, −0.32, 0.23) to Γ. The least direct gap lies at Γ. Here k is in the reciprocal axes of the conventional cell."]}, "run_times": {"relaxation_and_ground_state": ["The learned potential PET-MAD, first guess at the structure, which DFT may not use (9 atoms): 10 s on 4 vCPUs (AMD EPYC).", "r²SCAN single point, 3 runs (9 atoms): from 8 s (4×4×4 k-mesh) to 16 s (81 k-points, spin-polarised) on 4 vCPUs (Intel Xeon), summing to 36 s.", "r²SCAN relaxation (9 atoms, 81 k-points, 6 steps): 17 s on 4 vCPUs (Intel Xeon).", "r²SCAN single point with band energies, 3 runs (9 atoms, 81 k-points): from 10 s (bands at 15 k-points) to 14 s (bands at 67 k-points) on 4 vCPUs (Intel Xeon), summing to 37 s.", "r²SCAN+SOC single point with band energies (9 atoms, 4×4×4 k-mesh, bands at 10 k-points): 23 s on 4 vCPUs (Intel Xeon).", "Together these used 8.2 vCPU-minutes."]}}